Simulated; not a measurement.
{"formula": "Cu2InAlS4", "space_group": "I-42m", "property": "electric field gradients and quadrupole couplings", "method": {"name": "r²SCAN", "program": "dft", "known_error": "In our tests on 74 crystals, 83 quadrupole couplings of various elements lay typically 10% from the measured ones, and within 25% four times in five, though small ones can be far off."}, "notes": ["The gradients are for atoms at rest. Vzz is the tensor's principal value of largest size. A coupling is the size of eQVzz/h, for the isotope's tabulated quadrupole moment Q (Stone, IAEA, INDC(NDS)-0833, 2021).", "Spin–orbit coupling is left out, which can move the gradients at and beside In. In our tests it moved some heavy elements' by next to nothing, and Bi's in Bi₂Se₃ by over half.", "The remaining notes are on the crystal's structure and ground state.", "r²SCAN puts Cu's and Ag's filled d levels too high, so such a compound's gap is typically 0.6 to 1.1 eV too narrow, and can close."], "caution": "Some of these results are doubtful; see the notes after them.", "structure": {"cell": {"a": 5.416, "c": 10.736}, "sites": [["Cu", "4d", 0, 0.5, 0.25], ["In", "2a", 0, 0, 0], ["Al", "2b", 0, 0, 0.5], ["S", "8i", 0.2324, 0.2324, 0.3688]], "relaxed_in": "r²SCAN", "starting_structure": "a calculated one from the Alexandria database"}, "values": {"sites": {"Cu": {"Vzz_1e21_V_per_m2": -0.94, "asymmetry": 0.0, "Vzz_axis": "along c", "isotope": "63Cu", "quadrupole_coupling_size_MHz": 5.0, "highest_NQR_line_MHz": 2.5}, "In": {"Vzz_1e21_V_per_m2": 4.24, "asymmetry": 0.0, "isotope": "115In", "quadrupole_coupling_size_MHz": 79.2, "highest_NQR_line_MHz": 13.2}, "Al": {"Vzz_1e21_V_per_m2": -0.26, "asymmetry": 0.0, "isotope": "27Al", "quadrupole_coupling_size_MHz": 0.928, "highest_NQR_line_MHz": 0.278}, "S": {"Vzz_1e21_V_per_m2": 5.57, "asymmetry": 0.92, "isotope": "33S", "quadrupole_coupling_size_MHz": 9.35, "highest_NQR_line_MHz": 5.3}}}, "ground_state": {"method": "r²SCAN", "program": "dft", "energy_above_hull_meV_per_atom": 4, "magnetic_order": "none"}, "notes_on_the_results": {"notes": ["By Löwdin's projections, Cu's d orbitals hold 9.82 electrons, and dxy + dx²−y² − (dxz + dyz)/2 − dz² is −0.02, with z along the axis of Vzz. These counts move charge from anions to cations, so they compare only between sites with like neighbours, and to about 0.03 electron. A positive imbalance makes Vzz more positive, but uneven p orbitals, which aren't counted, often outweigh it.", "Where the asymmetry is near 1, Vzz's sign and axis say little."]}, "run_times": {"this_property": ["r²SCAN single point with electric field gradients (8 atoms, 245 k-points): 5 s on 4 vCPUs (AMD EPYC).", "r²SCAN single point (8 atoms, 245 k-points): 5 s on 4 vCPUs (AMD EPYC).", "Together these used 40 vCPU-seconds."]}}